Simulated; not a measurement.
{"formula": "Ta2Pd3Se8", "space_group": "Pbam", "property": "point defect", "of": {"defect": "Br on Se's site", "site": ["Se", "4h", 0.0679, 0.3759, 0.5]}, "method": {"name": "DD-RSH-CAM supercell at one k-point, with the atoms held where r²SCAN left them after a search in PBEsol, and corrected for its size", "program": "VASP 6.6.1, with our DFT code for the band gap and the permittivities, and pydefect 0.10.1 for the correction", "known_error": "Seventeen donors' levels were 0.19 eV from measured ones on average, but the six deeper than 0.1 eV were 0.4 off and the worst 1.7."}, "notes": ["Only the nearest neighbours are listed, so longer bonds may be left out."], "caution": "Some of these results are doubtful; see the notes after them.", "values": {"host_band_gap_eV": 1.25, "stable_charges": [1, 0], "transition_levels": [{"charges": "+1/0", "above_valence_band_eV": 0.91, "below_conduction_band_eV": 0.34}]}, "structure": {"cell": {"a": 11.053, "b": 15.456, "c": 3.583}, "sites": [["Pd", "2a", 0, 0, 0], ["Pd", "4g", 0.1406, 0.2782, 0], ["Ta", "4h", 0.2007, 0.8769, 0.5], ["Se", "4g", 0.0322, 0.8434, 0], ["Se", "4g", 0.2223, 0.9996, 0], ["Se", "4h", 0.0679, 0.3759, 0.5], ["Se", "4h", 0.2334, 0.7134, 0.5]], "relaxed_in": "r²SCAN", "starting_structure": "a calculated one from the Materials Project"}, "ground_state": {"method": "r²SCAN", "program": "our DFT code", "energy_above_hull_meV_per_atom": 0, "magnetic_order": "none"}, "notes_on_the_results": {"notes": ["Charges from +1 to −1 were calculated, in a supercell of 78 atoms whose images lie 10.7 Å apart. There, at one mean-value k-point, away from Γ, VASP relaxed twelve defect structures with PBEsol, and then, with r²SCAN, the best at each charge that the defect held. A relaxation stops, often at its first step in the second functional, once it is predicted to gain under 4 meV more in the first or 8 meV in the second, and that gain is counted. One that runs out of steps may have up to 50 meV left. The size correction (after Kumagai and Oba) uses a static permittivity of 11.5 to 17.7 by axis. Of three sites it is on the one that is lowest at a charge of +1, by 0.00 and 0.27 eV in PBEsol. Its other charges were started only there, and on another site its levels may differ. Of the four sites that Se has, only three were calculated.", "VASP then ran DD-RSH-CAM on three of the defect's structures and on the perfect cell, with the atoms held. Those are the states that were stable in r²SCAN or might become so, and the hybrid hasn't tested any other charge. The valence-band top is the perfect cell's highest level, moved by r²SCAN's step from its k-point to the true top, and the gap of 1.3 eV is DD-RSH-CAM's by our DFT code. These values leave out spin–orbit coupling, which narrows the ground state's gap by 0.02 eV. DD-RSH-CAM's share of exact exchange falls from 100% at short range to 8% at long range, which is the inverse of the crystal's electronic permittivity, and is half way between at 0.4 Å. Where a band edge is made of d levels whose shell isn't full, DD-RSH-CAM's gap can be far too wide: by 1 to 3 eV in the monoxides from MnO to NiO (Liu et al., 2020, J. Phys.: Condens. Matter 32, 015502). In our tests it is 0.7 eV too wide in TiO₂, whose shell is empty, and in LiCoO₂, whose cobalt has no moment, it is 6.5 eV where HSE06 gives 4.2.", "As the Fermi level rises through the gap, the defect's charge goes from +1 to 0. (+1/0) lies 0.91 eV above the valence-band top and 0.34 eV below the conduction-band bottom. No negative state was found to be stable in the gap (though the crossing (0/−1) lies only 0.18 eV inside the conduction band).", "Counting from the valence-band top, the study from r²SCAN's energies, in HSE06's gap of 1.2 eV, has (+1/0) at 0.84 eV. That puts (+1/0) 0.40 eV below HSE06's conduction-band bottom.", "At a charge of +1, it has 2 Pd at 2.56 Å and 1 Ta at 2.68 Å, where Se had 2 Pd at 2.48 Å and 1 Ta at 2.56 Å. At a charge of 0, with one unpaired electron and 57% of the atoms' spin on two Pd, it has 2 Pd at 2.61 Å and 1 Ta at 2.68 Å, where Se had 2 Pd at 2.48 Å and 1 Ta at 2.56 Å.", "At a charge of −1 the extra electrons spread widely from each of the search's usual starting structures that settled in PBEsol, whose conduction band lies too low. So four distorted starting structures were relaxed again at a k-point where that band lies 0.41 eV higher. None gave a settled structure with those electrons localised in the gap. A DX centre isn't ruled out.", "The remaining notes are on the crystal's structure and ground state.", "At its size, the gap in r²SCAN is typically 20 to 40% too narrow, by our tests, and can be under half the real one."]}, "run_times": {"this_property": ["Our DFT code, r²SCAN DFPT permittivity and Born charges with their ground state (26 atoms, 40 k-points, 144-point k-mesh for the density and further k-points of its own for the field's response): 3.8 min on 16 vCPUs (AMD EPYC).", "Our DFT code, RPA@r²SCAN dielectric matrix at one q-point with its ground state (26 atoms, 3 k-points, 2,554 empty bands, 100 eV screening cutoff): 2.5 min on 16 vCPUs (AMD EPYC).", "Our DFT code, DD-RSH-CAM single point, 2 runs (26 atoms, 24 k-points): 5.9 to 7.0 min each on 32 vCPUs (AMD EPYC).", "Our DFT code, DD-RSH-CAM's screened stand-in single point with band energies (26 atoms, 24 k-points, bands at 5 k-points): 10 min on 32 vCPUs (AMD EPYC).", "Our DFT code, r²SCAN single point (26 atoms, 20 k-points): 28 s on 4 vCPUs (AMD EPYC).", "Our DFT code, HSE06 single point with band energies (26 atoms, 24 k-points, bands at 5 k-points): 6.0 min on 32 vCPUs (AMD EPYC).", "Our DFT code, HSE06 single point (26 atoms, 24 k-points): 4.1 min on 32 vCPUs (AMD EPYC).", "Our DFT code, r²SCAN single point with band energies (26 atoms, 32 k-points, bands at 4 k-points): 44 s on 4 vCPUs (AMD EPYC).", "Our DFT code, r²SCAN DFPT Γ-point phonons, permittivity and Born charges with their ground state (26 atoms, 40 k-points, 144-point k-mesh for the density and further k-points of its own for the field's response): 18 s on one H100 GPU.", "pydefect, finite-size charge corrections, 18 runs: 2 to 4 s each on 4 vCPUs, summing to 43 s.", "Its runs, timed or not, include those on the perfect crystal, and the semilocal search for the defect's structures."]}}